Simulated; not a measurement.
{"formula": "V8Zn", "space_group": "I4/mmm", "property": "surface energy and work function", "of": {"face": "(1 0 0)", "terminations": ["V2Zn, with 3 V at 1.50 Å beneath it as cut", "3 V, with 3 V at 1.45 Å beneath it as cut"]}, "method": {"name": "r²SCAN on a slab", "program": "dft"}, "notes": ["The cut breaks 47.7 V–V (2.58 to 3.03 Å) and 18.4 V–Zn (2.62 to 2.98 Å) bonds per nm², for the two new faces together.", "The slab's two sides differ, so its energy and stress are their means, and any pair of numbers is in the order of the terminations.", "The slab is bare and stoichiometric. A learned potential (PET-OMat) chose its cut and starting positions, from which r²SCAN relaxed it, with its middle held."], "caution": "Some of these results are doubtful; see the notes after them.", "structure": {"cell": {"a": 8.881, "c": 3.077}, "sites": [["V", "8h", 0.33, 0.33, 0], ["V", "8i", 0.3345, 0, 0], ["Zn", "2a", 0, 0, 0]], "relaxed_in": "r²SCAN", "starting_structure": "a calculated one from the Alexandria database", "slab": {"atoms": 54, "thickness_A": 13.4, "surface_cell": {"a": 6.15, "b": 8.85, "gamma": 90.0}}}, "values": {"mean_surface_energy_J_per_m2": null, "work_function_eV": null}, "ground_state": {"method": "r²SCAN", "program": "dft", "energy_above_hull_meV_per_atom": 13, "magnetic_order": "antiferromagnetic"}, "notes_on_the_results": {"notes": ["Those differ slightly, which adds to the error of any difference between the runs, and can by itself fail a check.", "The slab, or the cell that it's set against, may not have kept the crystal's state of spins and orbitals. So its figures are unreliable, and none is given as a value.", "The remaining notes are on the crystal's structure and ground state.", "DFT often gives a metal weak moments that the real one lacks, so this one's may not be real.", "In its magnetic order, a distortion strains the crystal by up to 0.6%, which is averaged out in the structure that is given."], "on_the_method": {"known_error": "None applies, since it gives no value."}}, "run_times": {"this_property": ["The learned potential PET-OMat, first guess at the structure, which DFT may not use (18 atoms): 6 s on 4 vCPUs (AMD EPYC).", "The learned potential PET-OMat, screening and relaxations of candidate slabs, 4 runs: from 49 s (at most 96 atoms, 1 face) to 2.4 min (at most 96 atoms, 9 faces) on 16 vCPUs (AMD EPYC), summing to 5.7 min.", "r²SCAN relaxation in a fixed cell, 2 runs (36 atoms, 36 k-points, spin-polarised, cell with vacuum): 6.3 min (7 steps) and 7.6 min (6 steps) on 16 vCPUs (Intel Xeon).", "r²SCAN single point, 6 runs (spin-polarised): from 2.7 min (18 atoms, 891 k-points) to 14 min (54 atoms, 63 k-points, cell with vacuum) on 16 vCPUs, summing to 33 min.", "r²SCAN relaxation in a fixed cell (54 atoms, 30 k-points, spin-polarised, cell with vacuum, 6 steps): 2.4 h on 16 vCPUs (Intel Xeon).", "r²SCAN relaxation in a fixed cell, unfinished (72 atoms, 20 k-points, spin-polarised, cell with vacuum): 5.0 h on 16 vCPUs (Intel Xeon).", "Together these used 133 vCPU-hours.", "These runs were for 4 cuts of its faces together."]}}